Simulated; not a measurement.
{"formula": "BaNi2Zn", "space_group": "Pmma", "property": "optical response and colour of a metal", "method": {"name": "r²SCAN", "program": "dft", "known_error": "In our tests on 21 metals, its reflectance near 633 nm missed the measured one by 4 percentage points in the median, but by 19 to 28 in copper, TiN and AuAl₂, and in an earlier test by 38 in VN."}, "notes": ["The spectrum is that of independent particles, without local fields or spin–orbit coupling. The free electrons' damping isn't calculated, but taken as 0.1 eV. The transitions between bands are smeared by 0.1 eV, and their lifetimes, which would smooth peaks and dips, are left out.", "A reflectance is a flat surface's at normal incidence, and the colour is that of its mirror reflection in daylight. They and ε are means over polarisations. The film is free-standing and has that mean ε, and the sunlight is AM1.5G. The sphere is far smaller than the wavelength, and a value for a range is a mean over photon energy.", "The lowest plasmon is taken as the first energy at which ε₁ rises through zero with an ε₂ under 2, or under 5 if that zero is sharp. The strongest peak of energy loss can lie far higher. Over 8 eV ε₁ often grazes zero, so the plasmon can be many eV wide, and another zero could have counted. Its energy hasn't been tested against measurement."], "values": {"unscreened_plasma_energy_of_free_electrons_eV": 3.37, "least_unscreened_plasma_energy_over_polarisations_eV": 2.17, "polarisation_of_plasmon_and_onset": "along a", "lowest_plasmon_eV": 10.22, "interband_onset_eV": null, "reflectance_percent": {"450 nm": 52, "550 nm": 52, "633 nm": 54, "650 nm": 54}, "permittivity_at_633_nm": {"ε1": -1.1, "ε2": 16}, "interband_ε2": {"0.5 eV": 29, "0.75 eV": 28, "1 eV": 27, "1.25 eV": 21, "1.5 eV": 20, "2 eV": 16, "3 eV": 10, "5 eV": 4.8}, "plasmonic_quality_−ε1/ε2_at_633_nm": 0.07, "colour_CIELAB": {"L*": 77, "a*": 1, "b*": 1, "C*": 2}, "sunlight_absorbed_by_an_opaque_piece_percent": 45, "daylight_through_a_10_nm_film_percent": 30, "width_of_hyperbolic_range_eV": 0.0, "absorption_of_a_small_sphere_in_water_um2_per_um3": {"400 to 700 nm": 21, "700 to 1350 nm": 6.1}, "mean_interband_ε2_from_800_to_2500_nm": 25}, "structure": {"cell": {"a": 5.134, "b": 4.035, "c": 7.819}, "sites": [["Ba", "2e", 0.25, 0, 0.3185], ["Ni", "2b", 0, 0.5, 0], ["Ni", "2e", 0.25, 0, 0.9413], ["Zn", "2f", 0.25, 0.5, 0.7429]], "relaxed_in": "r²SCAN", "starting_structure": "a calculated one, made by putting other elements into a structure from the Materials Project or the Crystallography Open Database and relaxing it with the learned potential PET-OMat"}, "ground_state": {"method": "r²SCAN", "program": "dft", "energy_above_hull_meV_per_atom": 18, "magnetic_order": "none"}, "notes_on_the_results": {"notes": ["The free electrons' plasma energy is 3.37 eV (3.9 along a, 3.8 along b and 2.2 along c). The plasmon is given for light polarised along a, where the crystal conducts best. With the transitions between bands, the lowest plasmon lies at 10.22 eV, where that polarisation's ε₁ rises through zero and ε₂, with the free electrons' part, is 1.2.", "For light polarised along a, the ε₂ of the transitions between bands is already over 1 at 0.3 eV, the lowest energy that is looked at, so no onset is given. A clear window, in which it stays under 1 just above the plasmon, is looked for only where the plasmon lies under 5 eV.", "At 633 nm, by axis, ε is −4.7 + 16i along a, −5.1 + 15i along b and 6.3 + 18i along c. Depending on the polarisation, it reflects 56% along a, 57% along b and 47% along c, a contrast of 10 points.", "The absorption of a small sphere of it in water has no strong, clear peak between 0.5 and 5 eV, but rises to 93 μm² per μm³ by 5 eV. The sphere's plasmon needs ε₁ near −3.5 and a small ε₂.", "From 0.45 eV to 2.81 eV, ε₁ is negative for one polarisation and positive for another, and that is the widest of several such stretches. But to count as hyperbolic it has to be larger in size than ε₂ in both, and no such range is 0.05 eV wide. Within that stretch it comes nearest at 0.63 eV, where ε is −23 + 33i along a, −21 + 43i along b and 16 + 23i along c.", "The remaining notes are on the crystal's structure and ground state.", "The crystal lies 18 meV per atom above another structure of this formula, one from OQMD in space group R-3m."]}, "run_times": {"this_property": ["r²SCAN single point with independent-particle optics (8 atoms, 378 k-points, 189-point k-mesh for the optics, 137 bands, k·p interpolation between the k-points): 1.9 min on 4 vCPUs (AMD EPYC)."]}}